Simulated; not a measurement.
{"formula": "Hf3Al3C5", "space_group": "P6_3/mmc", "property": "surface energy and work function", "of": {"face": "(1 0 -1 1)", "terminations": ["Hf (out of HfAlC), with Al (out of AlC) at 0.30 Å, C at 0.51 Å, Al (out of HfAl2) at 0.72 Å, C at 1.08 Å, C (out of AlC) at 1.18 Å, Al (out of HfAlC) at 1.46 Å, C at 1.74 Å, Hf at 1.97 Å, Hf at 2.18 Å, HfC (out of HfAlC) at 2.83 Å, Al (out of AlC) at 3.16 Å, C at 3.27 Å, C at 3.37 Å, HfAl (out of HfAl2) at 3.59 Å, C at 3.94 Å, C (out of AlC) at 4.04 Å and HfAlC at 4.36 Å beneath it as cut", "Al (out of AlC), with C at 0.21 Å, Al (out of HfAl2) at 0.42 Å, C (out of AlC) at 0.88 Å, Al (out of HfAlC) at 1.16 Å, C at 1.45 Å, Hf at 1.67 Å, HfC (out of HfAlC) at 2.53 Å, Al (out of AlC) at 2.86 Å, C at 3.07 Å, HfAl (out of HfAl2) at 3.29 Å, C at 3.64 Å, C (out of AlC) at 3.74 Å, AlC (out of HfAlC) at 4.07 Å and C at 4.30 Å beneath it as cut"]}, "method": {"name": "r²SCAN on a slab", "program": "dft", "known_error": "In our r²SCAN tests, work functions were 0.2 eV too low on average and up to 0.7 (37 faces of 16 crystals), and five elements' mean surface energies within 21% of measurement; compounds' are untested."}, "notes": ["The surface stress is rough: in our test on one face of a metal, it went from 0.8 to 1.9 N/m with the mesh and the thickness.", "The cut isn't flat, but goes round some atoms.", "The cut breaks 21.9 Hf–Hf (3.22 to 3.32 Å), 14.2 Hf–C (2.27 to 2.46 Å), 7.7 Hf–Al (2.95 Å) and 6.6 Al–C (1.92 to 2.04 Å) bonds per nm², for the two new faces together.", "The slab's two sides differ, so its energy and stress are their means, and any pair of numbers is in the order of the terminations.", "The slab is bare and stoichiometric. A learned potential (PET-OMat) chose its cut and starting positions, from which r²SCAN relaxed it, with its middle held. A reconstruction may have been missed, and no other thickness was tried.", "The values leave out spin–orbit coupling."], "structure": {"cell": {"a": 3.319, "c": 27.392}, "sites": [["Hf", "2a", 0, 0, 0], ["Hf", "4f", "1/3", "2/3", 0.5944], ["Al", "2b", 0, 0, 0.25], ["Al", "4f", "1/3", "2/3", 0.1765], ["C", "2c", "1/3", "2/3", 0.25], ["C", "4e", 0, 0, 0.151], ["C", "4f", "1/3", "2/3", 0.0497]], "relaxed_in": "r²SCAN", "starting_structure": "a calculated one from the Materials Project", "slab": {"atoms": 88, "thickness_A": 11.4, "surface_cell": {"a": 3.32, "b": 27.59, "gamma": 86.6}}}, "values": {"mean_surface_energy_J_per_m2": 2.6, "work_function_eV": [3.49, 3.33], "mean_tensile_surface_stress_averaged_over_directions_N_per_m": 2.6, "outer_atoms_move_out_from_slab_middle_A": [{"Hf": -0.25}, {"Al": -0.17}]}, "ground_state": {"method": "r²SCAN", "program": "dft", "energy_above_hull_meV_per_atom": 0, "magnetic_order": "none"}, "run_times": {"this_property": ["The learned potential PET-OMat, first guess at the structure, which DFT may not use (22 atoms): 12 s on 4 vCPUs (AMD EPYC).", "The learned potential PET-OMat, screening and relaxations of candidate slabs, 4 runs: from 53 s (at most 112 atoms, 1 face) to 3.9 min (at most 200 atoms, 6 faces) on 16 vCPUs, summing to 8.6 min.", "r²SCAN relaxation in a fixed cell, 3 runs (cell with vacuum): from 22 s (22 atoms, 121 k-points, 5 steps) to 4.8 min (88 atoms, 22 k-points, 7 steps) on 16 vCPUs (AMD EPYC), summing to 8.7 min.", "r²SCAN single point, 6 runs: from 15 s (22 atoms, 867 k-points) to 4.8 min (88 atoms, 34 k-points, cell with vacuum) on 16 vCPUs, summing to 11 min.", "Together these used 7.7 vCPU-hours.", "These runs were for 3 cuts of its faces together."]}}